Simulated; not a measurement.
{"formula": "C4H3Cl4O4Rb", "space_group": "P-1", "property": "refractive index and optical absorption", "method": {"name": "r²SCAN+rVV10 by independent particles, moved to HSE06's gap, without excitons, local fields, phonons or spin–orbit coupling", "program": "dft", "known_error": "In our tests on 54 crystals with direct gaps over 1.2 eV, it missed the refractive index measured below the gap by 3% on average, while Abbe numbers were about a quarter too high, and absorption near the edge was often only half the measured."}, "notes": ["Local fields would lower the index and the absorption most for light polarised perpendicular to its layers. In our tests on four layered semiconductors, that index less the one within the layers was 0.2 to 0.6 too high, so a large birefringence may be half the real one, and a small one many times too small or of the wrong sign.", "Coordinates of k are in the reciprocal axes of the conventional cell.", "The remaining notes are on the crystal's structure and ground state.", "The gap in r²SCAN+rVV10 is typically 20 to 30% too narrow, by our tests."], "caution": "The crystal's structure or ground state is in some doubt; see the notes after the results.", "structure": {"cell": {"a": 6.25, "b": 7.206, "c": 11.332, "alpha": 85.67, "beta": 74.91, "gamma": 80.8}, "sites": [["Rb", "2i", 0.2196, 0.2351, 0.4581], ["H", "2i", 0.1534, 0.067, 0.831], ["H", "2i", 0.298, 0.6796, 0.5662], ["H", "2i", 0.2875, 0.87, 0.204], ["C", "2i", 0.1897, 0.8629, 0.695], ["C", "2i", 0.1961, 0.9157, 0.8216], ["C", "2i", 0.3342, 0.7299, 0.2404], ["C", "2i", 0.3645, 0.7432, 0.3701], ["O", "2i", 0.0571, 0.9594, 0.6445], ["O", "2i", 0.2708, 0.6329, 0.4537], ["O", "2i", 0.3198, 0.7109, 0.6532], ["O", "2i", 0.4782, 0.8626, 0.3824], ["Cl", "2i", 0.025, 0.1913, 0.0757], ["Cl", "2i", 0.1203, 0.5956, 0.2351], ["Cl", "2i", 0.4532, 0.8434, 0.8602], ["Cl", "2i", 0.4037, 0.3635, 0.8564]], "relaxed_in": "r²SCAN+rVV10", "starting_structure": "a measured one from the Crystallography Open Database"}, "values": {"refractive_index_at_long_wavelengths": 1.64, "electronic_permittivity": 2.7, "refractive_index_at_589_nm": 1.66, "refractive_index_at_589_nm_by_polarisation": {"at 22° from b": 1.61, "at 15° from c": 1.64, "at 20° from a": 1.74}, "birefringence_at_long_wavelengths": 0.116, "birefringence_at_589_nm": 0.124, "abbe_number": 53, "onset_of_direct_absorption_at_1_per_μm_eV": 5.79, "onset_above_band_gap_eV": 0.08, "onset_of_direct_absorption_at_10_per_μm_eV": 6.53, "direct_absorption_at_589_nm_per_μm": 0, "efficiency_of_an_ideal_solar_cell_0.5_μm_thick_by_direct_absorption_percent": 0.0}, "ground_state": {"method": "r²SCAN+rVV10", "program": "dft", "energy_above_hull_meV_per_atom": 183, "magnetic_order": "none"}, "notes_on_the_results": {"notes": ["Every transition is moved up by 1.27 eV, which makes the least direct gap 5.79 eV, as in HSE06. The band gap in HSE06 is 5.71 eV, and without phonons nothing is absorbed between the two.", "The transition across r²SCAN+rVV10's least direct gap, at a point near k = (0.27, 0.41, 0.62), is weak: its Kane energy 2|p|²/m is 0.02 eV, as a mean over polarisations. The first transition at that point whose mean Kane energy is 1 eV or more lies 2.54 eV higher.", "Some polarisation reaches 1 per μm at 5.79 eV, and at 6.30 eV all of them do, a spread of 0.51 eV. The first polarisation lies at 48° from c and the last at 42° from b, 80° apart.", "Up to 13 eV, the mean ε₂, smoothed, has peaks of 2.0 at 8.1 eV, 2.9 at 10.4 eV and 3.5 at 11.8 eV.", "The onsets share the error of HSE06's gap. In our tests on crystals other than halides to which it gave 4 to 6 eV, HSE06 missed 14 measured band gaps by 0.4 eV on average, nearly always too narrow, and 28 edges of absorption by as much, either way.", "The remaining notes are on the crystal's structure and ground state.", "The crystal's relaxation moved far from the starting structure.", "Its volume ends 8% smaller than in the measured structure from which it began. The calculation leaves out thermal and zero-point expansion."]}, "run_times": {"this_property": ["HSE06 single point with band energies (32 atoms, 12 k-points, bands at 8 k-points): 36 s on 16 vCPUs (AMD EPYC).", "r²SCAN+rVV10 single point with independent-particle optics, 2 runs (32 atoms, 50 k-points): 23 s (1 k-point for the optics, 63 empty bands) and 4.3 min (101 empty bands) on 16 vCPUs (AMD EPYC).", "Together these used 84 vCPU-minutes."]}}